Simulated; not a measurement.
{"formula": "TaV(PO4)3", "space_group": "R3c", "property": "surface energy and band edges", "of": {"face": "(1 0 -1 4)", "terminations": ["VO2, with O at 0.44 Å beneath it as cut", "TaO, with O at 0.10 Å beneath it as cut"]}, "method": {"name": "r²SCAN+U (U = 1 eV on V) on a slab", "program": "dft"}, "notes": ["The cut breaks 3.8 Ta–O (1.94 Å) and 3.8 V–O (1.90 Å) bonds per nm², for the two new faces together.", "The slab's two sides differ, so its energy and stress are their means, and any pair of numbers is in the order of the terminations.", "In the slab, the orbitals that have a U started from the crystal's own filling. The free atoms were slightly shaken. The outer ions' other fillings weren't searched, and one may lie lower.", "The slab is bare and stoichiometric. A learned potential (PET-OMat) chose its cut and starting positions, from which r²SCAN+U relaxed it, with its middle held.", "The values leave out spin–orbit coupling.", "The remaining notes are on the crystal's structure and ground state.", "r²SCAN+U can choose the wrong magnetic order, or give one to a crystal that really has none.", "A U can give moments to a compound with one d electron that really has none, as it does the metal SrVO₃, and VO₂, whose ions really pair."], "caution": "Some of these results are doubtful; see the notes after them.", "structure": {"cell": {"a": 8.6, "c": 21.62}, "sites": [["Ta", "6a", 0, 0, -0.0014], ["V", "6a", 0, 0, 0.2181], ["P", "18b", 0.0561, 0.3777, 0.2775], ["O", "18b", 0.0201, 0.1931, 0.5531], ["O", "18b", 0.0357, 0.1933, 0.27], ["O", "18b", 0.1565, 0.4661, 0.6166], ["O", "18b", 0.1657, 0.467, 0.335]], "relaxed_in": "r²SCAN+U (U = 1 eV on V)", "starting_structure": "a guess, made by putting other elements into another crystal's structure, and relaxing or resizing it with learned potentials", "slab": {"atoms": 102, "thickness_A": 13.1, "surface_cell": {"a": 8.6, "b": 12.27, "gamma": 90.0}}}, "values": {"mean_surface_energy_J_per_m2": null, "ionisation_energy_eV": null, "electron_affinity_eV": null}, "ground_state": {"method": "r²SCAN+U", "program": "dft", "energy_above_hull_meV_per_atom": 0, "magnetic_order": "ferromagnetic", "kind_of_order_is_decided_in_this_method": false}, "notes_on_the_results": {"notes": ["The slab, or the cell that it's set against, may not have kept the crystal's state of spins and orbitals, since the slab has under a quarter of that cell's gap. So its figures are unreliable, and none is given as a value.", "The remaining notes are on the crystal's structure and ground state.", "The magnetic order is undecided, since the lowest states are too close to rank with confidence.", "The gap depends on the order: in r²SCAN+U and on the same k-points, another state, with opposed spins and no net moment, has a gap that is 0.15 eV wider."], "on_the_method": {"known_error": "None applies, since it gives no value."}}, "run_times": {"this_property": ["The learned potential PET-OMat, first guess at the structure, which DFT may not use (34 atoms): 15 s on 4 vCPUs (AMD EPYC).", "The learned potential PET-OMat, screening and relaxations of candidate slabs, 7 runs: from 7 s (at most 96 atoms) to 23 min (at most 200 atoms, 10 faces) on 16 vCPUs, summing to 42 min.", "r²SCAN+U single point, 19 runs (spin-polarised): from 20 s (34 atoms, 36 k-points) to 45 min (102 atoms, 49 k-points, cell with vacuum) on 16 vCPUs, summing to 2.7 h.", "r²SCAN+U single point, 2 runs (spin-polarised, cell with vacuum): 40 min (170 atoms, 35 k-points) and 55 min (102 atoms, 49 k-points) on 32 vCPUs (Intel Xeon).", "r²SCAN+U relaxation in a fixed cell, 9 runs (spin-polarised): from 82 s (34 atoms, 36 k-points, 9 steps) to 12 min (102 atoms, 4 k-points, cell with vacuum, 14 steps) on 16 vCPUs, summing to 50 min.", "r²SCAN+U single point with band energies (102 atoms, 16 k-points, bands at 20 k-points, spin-polarised, cell with vacuum): 9.6 min on 16 vCPUs (Intel Xeon).", "r²SCAN+U single point with band energies (34 atoms, 16 k-points, bands at 1 k-point, spin-polarised): 32 s on 4 vCPUs (Intel Xeon).", "HSE06 single point (34 atoms, 16 k-points, spin-polarised): 31 s on 16 vCPUs (AMD EPYC).", "Together these used 122 vCPU-hours.", "These runs were for 5 cuts of its faces together."]}}